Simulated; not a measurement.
{"formula": "CeB6", "space_group": "Pm-3m", "property": "relaxed structure and ground state", "method": {"name": "SCAN", "program": "VASP 6.6.1", "in_general": "The crystal is relaxed with density functional theory in VASP, a plane-wave PAW code, using SCAN, a meta-GGA functional, with spin. DFT starts from a learned potential's guess (PET-MAD or PET-OMat) where that lies near the starting structure, and from the starting structure too where the guess goes far. A few collinear magnetic orders are tried wherever a moment survives, and the relaxation keeps the starting symmetry unless such an order lowers it. All this is at 0 K, for perfectly ordered crystals, without zero-point energy, spin–orbit coupling, a Hubbard U or long-range dispersion forces. VASP gives the energies, forces and stresses, and our own optimiser moves the atoms and the cell, with the stress corrected for the finite cutoff."}, "notes": ["Ce's 4f electrons are in the valence. Functionals often place such levels poorly, and we haven't tested SCAN on them."], "caution": "Some of these results are doubtful; see the notes after them.", "structure": {"cell": {"a": 4.119}, "sites": [["Ce", "1a", 0, 0, 0], ["B", "6f", 0.1992, 0.5, 0.5]], "relaxed_in": "SCAN", "starting_structure": "a measured one from the Crystallography Open Database", "before_relaxation": {"space_group": "Pm-3m", "cell": {"a": 4.141}, "sites": [["Ce", "1a", 0, 0, 0], ["B", "6f", 0.2011, 0.5, 0.5]]}}, "values": {"volume_Å3_per_atom": 9.98, "density_g_per_cm3": 4.87, "formation_energy_eV_per_atom": -0.557, "band_gap_eV": 0.0, "magnetic_order": "antiferromagnetic", "net_spin_moment_μB_per_formula_unit": 0.0, "largest_atomic_spin_moment_μB": 0.97}, "measured": ["Measured at 298 K: a = 4.141 Å (Tanaka and Ōnuki, Acta Crystallographica B, 2002; COD 2103136). The relaxed volume is 1.6% smaller. In the measured cell, the relaxed fractional coordinates put every atom within 0.01 Å of its measured place."], "notes_on_the_results": {"notes": ["Relaxed CeB₆: space group Pm-3m, 7 atoms in the primitive cell, 9.98 Å³ per atom, 4.87 g/cm³", "Neighbours: Ce has 24 B at 3.03 Å. B has 5 B (1 at 1.64 and 4 at 1.75 Å) and 4 Ce at 3.03 Å.", "Formation energy: −0.557 eV per atom, from fcc Ce (space group Fm-3m) and α-rhombohedral B (space group R-3m).", "Magnetism: antiferromagnetic, with no net moment. Spins are opposed in 2/3 of the Ce–Ce pairs at 4.12 Å and in 2/3 at 5.83 Å. The spins form alternating (110) layers, 2.9 Å apart. The moments within atomic spheres, whose radii are about 0.4 of each atom's shortest bond and so grow with it, are Ce ±0.97 μB.", "This is the lowest state found from five collinear starts. On the structure to which parallel spins first relaxed, rougher runs with fewer k-points give the states these energies in meV per Ce, by the share of Ce–Ce pairs that are opposed: this order (2/3 at 4.11 Å), −136; 1/3 at 4.11 Å, −130; all at 4.11 Å, −32; parallel, 0. With each relaxed and with the full k-points, this state lies 30 meV per Ce below parallel spins. The list leaves out the state without moments, which lies at +53.", "Parallel spins gain 113 meV per Ce in another structure, to which an opposed order led, and the comparison allows for that. Much of that gain may come from another filling of the f orbitals, and not from the atoms' moves.", "The list is from before parallel spins gained 113 meV per Ce, so its differences hold much of that gain, and aren't couplings of the spins.", "Band gap (SCAN): none, as the valence and conduction bands overlap, by at least 0.46 eV. The density of states at the Fermi level, averaged over about 0.1 eV, is 0.29 per eV per atom."]}, "run_times": {"this_calculation": ["VASP, SCAN single point, 12 runs: from 30 s (7 atoms, 500 k-points, light settings) to 13 min (14 atoms, 320 k-points, spin-polarised) on 4 vCPUs (AMD EPYC), summing to 63 min.", "The learned potential PET-OMat, finite-difference Hessian to precondition DFT's relaxation, 3 runs: from 8 s (7 atoms) to 11 s (14 atoms) on 4 vCPUs, summing to 29 s.", "VASP, SCAN relaxation (7 atoms, 250 k-points, spin-polarised, 3 steps): 4.8 min on 4 vCPUs (AMD EPYC).", "VASP, SCAN relaxation, 2 runs (14 atoms, spin-polarised, 3 steps): 5.4 min (320 k-points) and 28 min (144 k-points) on 16 vCPUs (Intel Xeon).", "VASP, SCAN single point with band energies, 2 runs (14 atoms, 320 k-points, spin-polarised): 13 min (bands at 402 k-points) and 15 min (bands at 108 k-points) on 16 vCPUs.", "Together these used 21 vCPU-hours."]}}